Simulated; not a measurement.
{"formula": "RbNa2ScI6", "space_group": "R3", "property": "relaxed structure and formation energy", "method": {"name": "r²SCAN+rVV10", "program": "our DFT code"}, "notes": ["A learned potential took the relaxation's first steps, and DFT finished it. No distortion of lower symmetry was looked for, except any that an order of spins or orbitals brings, so the crystal may be unstable against one.", "The values with spin–orbit coupling rest on a further run, with no atom moved. All the others leave it out. In our tests on six compounds, our DFT code and VASP differed by 0.01 eV per atom on average in the coupling's effect on the formation energy.", "The hull is built from a list of measured and predicted phases of these elements, in the same method. Most of those were relaxed by a learned potential and then loosely by DFT, which in a few left the potential's cell as it was.", "In our tests the cohesive energies of 22 transition metals missed by 0.4 eV per atom on average, and a compound carries its elements' errors in proportion.", "A label such as Na1 counts that element's sites, in the structure's order.", "The formation energy is relative to bcc Rb, bcc Na, hcp Sc (ferromagnetic in r²SCAN+rVV10, unlike the real metal; the moments lower that metal by about 40 meV per Sc atom) and solid I₂.", "Our list of phases has no other structure of this formula, so none was compared.", "The gap of a halide in r²SCAN+rVV10 is typically 25 to 35% too narrow, by our tests.", "With spin–orbit coupling a gap in r²SCAN+rVV10 is usually too narrow, so it needn't be nearer the real one than the gap without."], "structure": {"cell": {"a": 7.933, "c": 21.913}, "sites": [["Rb", "3a", 0, 0, 0], ["Na", "3a", 0, 0, 0.1848], ["Na", "3a", 0, 0, 0.7031], ["Sc", "3a", 0, 0, 0.5173], ["I", "9b", 0.0043, 0.3073, 0.4434], ["I", "9b", 0.0736, 0.7194, 0.2648]], "relaxed_in": "r²SCAN+rVV10", "before_relaxation": {"source": "a calculated one from the Alexandria database", "space_group": "R3", "cell": {"a": 8.133, "c": 22.328}, "sites": [["Rb", "3a", 0, 0, 0], ["Na", "3a", 0, 0, 0.1892], ["Na", "3a", 0, 0, 0.7065], ["Sc", "3a", 0, 0, 0.5179], ["I", "9b", 0.0011, 0.3012, 0.4457], ["I", "9b", 0.0771, 0.715, 0.265]]}}, "values": {"formation_energy_eV_per_atom": -1.462, "energy_above_hull_meV_per_atom": 51, "cohesive_energy_eV_per_atom": 3.06, "band_gap_eV": 2.84, "gap_is_direct": true, "least_direct_gap_eV": 2.84, "density_g_per_cm3": 3.91, "volume_Å3_per_atom": 39.81, "magnetic_order": "none", "formation_energy_with_spin_orbit_eV_per_atom": -1.446, "band_gap_with_spin_orbit_eV": 2.55, "least_direct_gap_with_spin_orbit_eV": 2.55, "dimensions_of_bonding": 3, "is_polar": true, "nearest_neighbours_Å": {"Sc–I": 2.9, "Na–I": 3.11, "Rb–I": 3.49}, "neighbours": {"Rb": "6 I (3 at 3.49 and 3 at 3.69 Å) [RbI₆ octahedron, angles 82 to 103°]", "Na1": "6 I (3 at 3.11 and 3 at 3.23 Å) [NaI₆ octahedron, angles 77 to 97°]", "Na2": "6 I (3 at 3.18 and 3 at 3.25 Å) [NaI₆ octahedron, angles 75 to 101°]", "Sc": "6 I (3 at 2.90 and 3 at 2.91 Å) [ScI₆ octahedron, angles 86 to 96°]", "I1": "1 Sc at 2.91 Å, 2 Na at 3.18 and 3.23 Å and 1 Rb at 3.69 Å", "I2": "1 Sc at 2.90 Å, 2 Na at 3.11 and 3.25 Å and 1 Rb at 3.49 Å"}, "lowest_mixture_of_other_formulas": [{"formula": "NaI", "space_group": "Fm-3m", "share_of_atoms": 0.4, "formation_energy_eV_per_atom": -1.472, "structure_is_from": "the Materials Project"}, {"formula": "Rb3ScI6", "space_group": "P4_2/m", "share_of_atoms": 0.333, "formation_energy_eV_per_atom": -1.623, "structure_is_by_analogy": true}, {"formula": "ScI3", "space_group": "R-3", "share_of_atoms": 0.267, "formation_energy_eV_per_atom": -1.437, "structure_is_by_analogy": true}], "energy_above_that_mixture_meV_per_atom": 51}, "notes_on_the_results": {"notes": ["Through its 6 I, Na1 shares edges with 3 Sc, and corners with 6 Na (Na–I–Na 122 to 148°). Through its 6 I, Na2 shares a face with 1 Sc, and corners with 6 Na (Na–I–Na 122 to 148°) and 3 Sc. Through its 6 I, Sc shares a face with 1 Na, edges with 3 Na, and corners with 3 Na. That count leaves out Rb.", "No moments survive from a start with parallel spins.", "The band gap is direct, at Γ. The valence bands are as high at a point near k = (0.07, 0.07, 0), to within 0.01 eV. Here k is in the reciprocal axes of the conventional cell."], "on_the_method": {"known_error": "On compounds with a large volume per atom in our tests, it missed measured formation enthalpies by 0.06 eV per atom and volumes by 1.7% on average. Its competing phases and elements may have used any of our builds. Put on one zero, their energies agreed within 0.13 meV per atom in nine of ten, but about one magnetic run in fifty ended in another state."}}, "run_times": {"relaxation_and_ground_state": ["The learned potential PET-MAD, first guess at the structure, which DFT may not use (10 atoms): 13 s on 4 vCPUs (AMD EPYC).", "Our DFT code, r²SCAN+rVV10 single point, 2 runs (10 atoms): 12 s (16 k-points) and 24 s (25 k-points, spin-polarised) on 4 vCPUs (Intel Xeon).", "Our DFT code, r²SCAN+rVV10 relaxation (10 atoms, 25 k-points, 6 steps): 29 s on 4 vCPUs (Intel Xeon).", "Our DFT code, r²SCAN+rVV10 relaxation (10 atoms, 100 k-points, 2 steps): 21 s on 16 vCPUs (Intel Xeon).", "Our DFT code, r²SCAN+rVV10 single point with band energies (10 atoms, 3×3×3 k-mesh, bands at 52 k-points): 19 s on 16 vCPUs (Intel Xeon).", "Our DFT code, r²SCAN+rVV10 single point with band energies (10 atoms, 3×3×3 k-mesh, bands at 25 k-points): 32 s on 4 vCPUs (Intel Xeon).", "Our DFT code, r²SCAN+rVV10+SOC single point with band energies, 2 runs (10 atoms, 16 k-points): 13 s (with a search for the band edges over many further k-points) and 20 s (bands at 9 k-points) on 16 vCPUs (Intel Xeon).", "Together these used 27 vCPU-minutes."]}}